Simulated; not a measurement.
{"formula": "La2Bi2O7", "space_group": "P2_1", "property": "elastic stiffness", "method": {"name": "r²SCAN, from the stresses under strains of about 1% with the atoms relaxed, at 0 K", "program": "dft", "known_error": "In our tests of r²SCAN on semiconductors and insulators without moments, the bulk modulus was typically 6% from the measured one (167 crystals), and the shear modulus 4%, mostly too high (57)."}, "notes": ["The constants are the independent ones, in Voigt's notation, with x along a and y in the plane of a and b.", "The first three moduli are a polycrystal's, as Hill's means of Reuss's and Voigt's bounds, and they give the sound speeds and the Debye temperature. The hydrostatic bulk modulus is a single crystal's, in the limit of zero pressure. The minimum conductivity is Cahill's estimate of what vibrations alone would carry in the same solid fully disordered, at high temperature, and isn't the crystal's.", "An elastically stable crystal can still have unstable vibrations.", "The values leave out spin–orbit coupling."], "caution": "The crystal's structure or ground state is in some doubt; see the notes after the results.", "structure": {"cell": {"a": 8.187, "b": 6.012, "c": 14.307, "beta": 101.31}, "sites": [["La", "2a", 0.1388, 0, 0.0655], ["La", "2a", 0.2667, 0.4458, 0.4364], ["La", "2a", 0.2747, 0.9421, 0.6108], ["La", "2a", 0.3407, 0.4552, 0.8885], ["Bi", "2a", 0.0221, 0.4385, 0.6202], ["Bi", "2a", 0.0663, 0.9346, 0.8162], ["Bi", "2a", 0.4275, 0.4578, 0.1753], ["Bi", "2a", 0.4496, 0.9638, 0.344], ["O", "2a", 0.012, 0.5497, 0.3201], ["O", "2a", 0.0672, 0.213, 0.9081], ["O", "2a", 0.0752, 0.6886, 0.5176], ["O", "2a", 0.1075, 0.6277, 0.7564], ["O", "2a", 0.1393, 0.7339, 0.9403], ["O", "2a", 0.1817, 0.3301, 0.1694], ["O", "2a", 0.2281, 0.0545, 0.4305], ["O", "2a", 0.3064, 0.3314, 0.6025], ["O", "2a", 0.3126, 0.0778, 0.8085], ["O", "2a", 0.3797, 0.7828, 0.13], ["O", "2a", 0.4153, 0.2758, 0.0491], ["O", "2a", 0.4277, 0.5491, 0.3165], ["O", "2a", 0.4445, 0.676, 0.757], ["O", "2a", 0.4546, 0.7054, 0.5422]], "relaxed_in": "r²SCAN", "starting_structure": "a calculated one from the Alexandria database"}, "values": {"bulk_modulus_GPa": 106, "shear_modulus_GPa": 37.0, "young_modulus_GPa": 99.3, "poisson_ratio": 0.34, "elastically_stable": true, "elastic_constants_GPa": {"C11": 157, "C12": 77.6, "C13": 68.3, "C22": 173, "C23": 88.9, "C33": 163, "C44": 40.7, "C55": 27.3, "C66": 37.6, "C15": -10.5, "C25": -11.2, "C35": 4.2, "C46": 5.1}, "density_g_per_cm3": 7.77, "hydrostatic_bulk_modulus_GPa": 105, "bulk_modulus_bounds_GPa": [105, 107], "shear_modulus_bounds_GPa": [35.6, 38.3], "universal_anisotropy_index": 0.4, "bulk_over_shear_modulus": 2.87, "young_moduli_along_x_y_z_GPa": [113, 108, 106], "linear_compressibilities_along_x_y_z_per_TPa": [3.9, 2.63, 3.01], "longitudinal_sound_speed_km_per_s": 4.47, "transverse_sound_speed_km_per_s": 2.18, "mean_sound_speed_km_per_s": 2.45, "debye_temperature_K": 291, "minimum_lattice_thermal_conductivity_W_per_m_K": 0.78}, "ground_state": {"method": "r²SCAN", "program": "dft", "energy_above_hull_meV_per_atom": 61, "magnetic_order": "none"}, "notes_on_the_results": {"notes": ["The remaining notes are on the crystal's structure and ground state.", "The ground state's band edges weren't searched for again with spin–orbit coupling, so its gap with that may be too wide.", "At its size, the gap in r²SCAN is typically 20 to 40% too narrow, by our tests, and can be under half the real one."]}, "run_times": {"this_property": ["r²SCAN relaxation in a fixed cell for the elastic constants, 9 runs (44 atoms, 80 k-points): from 2.2 min (5 steps) to 12 min (9 steps) on 16 vCPUs (Intel Xeon), summing to 62 min.", "r²SCAN single point for the elastic constants (44 atoms, 80 k-points): 61 s on 16 vCPUs (Intel Xeon).", "Together these used 17 vCPU-hours."]}}